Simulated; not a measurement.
{"formula": "Ca2AgF6", "space_group": "P-1", "property": "effective masses", "method": {"name": "r²SCAN without spin–orbit coupling or phonons, as the bare bands' conductivity masses, averaged over each edge's carriers at 300 K", "program": "The DFT code and BoltzTraP2 26.3.1", "known_error": "We have no test on magnets or on bands as narrow as its electrons' and holes', whose masses depend strongly on the functional, and whose real carriers often hop as small polarons."}, "notes": ["A carrier's mass is the harmonic mean over directions.", "The distance to the next band is the least at one k-point, among the states within 0.1 eV of the edge.", "A density-of-states mass is that of one band with both spins which would hold as many carriers.", "The moments are held in their order, which a real crystal may have lost at 300 K. Another order, even of nearly the same energy, can halve or double a heavy mass.", "Coordinates of k are in the reciprocal axes of the conventional cell.", "The remaining notes are on the crystal's structure and ground state.", "r²SCAN can choose the wrong magnetic order, or give one to a crystal that really has none."], "caution": "Some of these results are doubtful; see the notes after them.", "structure": {"cell": {"a": 3.901, "b": 5.453, "c": 6.442, "alpha": 108.82, "beta": 106.23, "gamma": 94.37}, "sites": [["Ag", "1a", 0, 0, 0], ["Ca", "2i", 0.3256, 0.3341, 0.6652], ["F", "2i", 0.1615, 0.4628, 0.3456], ["F", "2i", 0.1889, 0.9513, 0.3291], ["F", "2i", 0.4539, 0.2563, 0.0134]], "relaxed_in": "r²SCAN", "starting_structure": "a calculated one from the Alexandria database"}, "values": {"electron_mass_mₑ": 8.4, "electron_masses_by_direction_mₑ": {"along [101]": 5.1, "at 11° from [110]": 7.3, "at 16° from [1−1−1]": 37}, "electron_density_of_states_mass_mₑ": 7.5, "effective_density_of_conduction_states_at_300_K_per_cm3": 5.2e+20, "conduction_bottom_at": "near k = (−0.29, 0.34, 0.25)", "distance_to_the_next_conduction_band_of_its_spin_eV": 4.23, "distance_to_the_conduction_bottom_of_the_other_spin_eV": 4.19, "hole_mass_mₑ": 4.7, "hole_masses_by_direction_mₑ": {"at 11° from a": 3.1, "at 21° from [01−1]": 5.3, "at 16° from the normal to the ab plane": 8.6}, "hole_density_of_states_mass_mₑ": 3.2, "effective_density_of_valence_states_at_300_K_per_cm3": 1.4e+20, "valence_top_at": "zone-boundary point k = (0, 0, 0.5)", "distance_to_the_next_valence_band_of_its_spin_eV": 0.35, "distance_to_the_valence_top_of_the_other_spin_eV": 0.06}, "ground_state": {"method": "r²SCAN", "program": "dft", "energy_above_hull_meV_per_atom": 39, "magnetic_order": "ferromagnetic"}, "notes_on_the_results": {"notes": ["The gap of these bands, 1.12 eV, is well under HSE06's, 2.88, so their edges may be other states than the real ones, or have other shapes.", "The remaining notes are on the crystal's structure and ground state.", "The crystal's relaxation began in space group Immm with 9 atoms in the primitive cell, and didn't keep that symmetry.", "Without a U, the gap in r²SCAN of a compound with moments on an open d shell can be several times too narrow."]}, "run_times": {"this_property": ["r²SCAN single point with band energies, 5 runs (9 atoms, 330 k-points, spin-polarised): from 14 s (bands at 1 k-point) to 24 s (bands at 291 k-points) on 16 vCPUs (AMD EPYC), summing to 99 s.", "BoltzTraP2, band interpolation and Boltzmann transport (9 atoms, 4 bands, 483 irreducible k-points): 7 s on 4 vCPUs (AMD EPYC).", "Together these used 27 vCPU-minutes."]}}